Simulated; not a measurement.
{"formula": "Sc2Pd3Au3", "space_group": "R32", "property": "orbital make-up of the electronic states", "method": {"name": "r²SCAN, with Löwdin's projections of the states", "program": "our DFT code", "known_error": "In our tests on 61 crystals, our DFT code and VASP agreed within 0.05 eV on a centre and 1 point on a share nine times in ten, but another choice of orbitals often changes a share by 10 to 60% of itself, and typically moves a centre by 0.1 eV, or by 0.3 for an early metal's d and 0.7 for a metal's p."}, "notes": ["Our DFT code projects the states on free atoms' orbitals, made orthogonal by Löwdin's method, and our own script averages over energy, so counts and shares are approximate.", "A shell's centre is the mean energy of the middle 80% of its filled states, over all its element's atoms, and its marks are the means around their 10% and 90% points. Its count includes its share of the bonds, so a formally empty shell has one too.", "Energies are from the Fermi level, and states are counted down to −12 eV, or −17 for Sc 3d. A shell may have gaps between its marks, so its centre is a mean and needn't be a level. Weight in a distant band can pull a mark far out, and the centre too.", "Densities of states are of both spins, and are converged to about 5%, except beside narrow peaks and in dips. Those at the Fermi level are averaged over about 0.1 eV, so beside a steep edge they take in its tail.", "The rest of the states lies in shells that aren't named, such as most elements' outer s, or in no orbital, as between the atoms. Most metals' empty p shells aren't projected on, so their neighbours' counts and shares take in part of that weight.", "The d shell of Sc is wide enough to take in part of the neighbours' states, so its weight in the filled states and at the Fermi level can be too high.", "These states are calculated without spin–orbit coupling, which would split Au 5d."], "structure": {"cell": {"a": 7.601, "c": 8.316}, "sites": [["Sc", "6c", 0, 0, 0.2329], ["Pd", "9d", 0.2904, 0, 0], ["Au", "9e", 0.7361, 0, 0.5]], "relaxed_in": "r²SCAN", "starting_structure": "a calculated one from the Alexandria database"}, "values": {"filled_shells": {"Sc 3d": {"electrons_per_atom": 1.8, "centre_eV": -2.59, "lower_mark_eV": -5.7, "upper_mark_eV": -0.3}, "Pd 4d": {"electrons_per_atom": 9.4, "centre_eV": -2.88, "lower_mark_eV": -5.2, "upper_mark_eV": -1.6}, "Au 5d": {"electrons_per_atom": 9.7, "centre_eV": -4.75, "lower_mark_eV": -6.0, "upper_mark_eV": -2.4}}, "states_at_the_fermi_level_per_eV_per_atom": 0.51, "mean_states_per_eV_per_atom_in_ranges_from_the_fermi_level": {"−1.5 to 0 eV": 0.41, "−0.3 to 0 eV": 0.43, "0 to 0.3 eV": 0.5, "0 to 1.5 eV": 0.31}, "shares_at_the_fermi_level_percent": {"Sc 3d": 44, "Pd 4d": 14, "Au 5d": 6, "the rest": 37}, "states_at_the_fermi_level_per_eV_per_atom_of_its_element": {"Sc 3d": 0.9, "Pd 4d": 0.19, "Au 5d": 0.077}}, "ground_state": {"method": "r²SCAN", "program": "our DFT code", "energy_above_hull_meV_per_atom": 99, "magnetic_order": "none"}, "notes_on_the_results": {"notes": ["Within 1.5 eV of the Fermi level the density of states, per eV and atom and averaged over about 0.1 eV, is highest (1.04) at the lower end of that range. Within 1.5 eV of the Fermi level it is lowest (0.064) at +1.00 eV."]}, "run_times": {"this_property": ["Our DFT code, r²SCAN single point with density of states (8 atoms, 7×7×7 k-mesh, 13×13×13 k-mesh for the density of states): 54 s on 16 vCPUs (Intel Xeon)."]}}